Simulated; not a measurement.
{"formula": "SnV3O8", "space_group": "P1", "property": "surface energy and band edges", "of": {"face": "(1 0 0)", "terminations": ["half a plane of O, with 2 O at 0.18 Å and 2 V at 1.26 Å beneath it as cut", "half a plane of O, with V at 0.96 Å beneath it as cut"]}, "method": {"name": "r²SCAN+U (U = 1 eV on V) on a slab", "program": "dft"}, "notes": ["The cut leaves half of one plane on each side, and a face that ends in a whole plane can have very different values.", "The cut breaks 10.9 V–O (1.73 to 2.01 Å) and 7.3 Sn–O (2.00 to 2.15 Å) bonds per nm², for the two new faces together.", "The slab's two sides differ, so its energy and stress are their means, and any pair of numbers is in the order of the terminations.", "With a U, the d or f electrons at a face may have several states, and no other was sought.", "The slab is bare and stoichiometric. A learned potential (PET-OMat) chose its cut.", "The values leave out spin–orbit coupling.", "The remaining notes are on the crystal's structure and ground state.", "r²SCAN+U can choose the wrong magnetic order, or give one to a crystal that really has none.", "A U can give moments to a compound with one d electron that really has none, as it does the metal SrVO₃, and VO₂, whose ions really pair.", "With a U, an order of the d orbitals can distort a crystal far more than it really does."], "caution": "Some of these results are doubtful; see the notes after them.", "structure": {"cell": {"a": 4.534, "b": 4.988, "c": 5.494, "alpha": 89.26, "beta": 89.34, "gamma": 89.15}, "sites": [["Sn", "1a", 0, 0, 0], ["V", "1a", 0.021, 0.5216, 0.346], ["V", "1a", 0.5043, 0.0197, 0.5032], ["V", "1a", 0.5152, 0.4917, 0.8309], ["O", "1a", 0.2299, 0.6506, 0.0481], ["O", "1a", 0.2344, 0.1705, 0.297], ["O", "1a", 0.2639, 0.6719, 0.5398], ["O", "1a", 0.2798, 0.1882, 0.7733], ["O", "1a", 0.7086, 0.8364, 0.7685], ["O", "1a", 0.7274, 0.3363, 0.5408], ["O", "1a", 0.7616, 0.3553, 0.0416], ["O", "1a", 0.7722, 0.8322, 0.2907]], "relaxed_in": "r²SCAN+U (U = 1 eV on V)", "starting_structure": "a calculated one from the Alexandria database", "slab": {"atoms": 120, "thickness_A": 22.7, "surface_cell": {"a": 5.49, "b": 9.98, "gamma": 90.7}}}, "values": {"mean_surface_energy_J_per_m2": null, "ionisation_energy_eV": null, "electron_affinity_eV": null}, "ground_state": {"method": "r²SCAN+U", "program": "dft", "energy_above_hull_meV_per_atom": 32, "magnetic_order": "ferromagnetic"}, "notes_on_the_results": {"notes": ["As cut, the slab has an electric field inside, from a polar cut or from charge that passes between its sides, and it wasn't relaxed. Another termination of this face needn't have one. Such a field tilts a slab's levels, and makes its energy depend on its thickness. So its figures are unreliable, and none is given as a value.", "The remaining notes are on the crystal's structure and ground state.", "The crystal's relaxation began in space group P2 with 12 atoms in the primitive cell, and didn't keep that symmetry."], "on_the_method": {"known_error": "None applies, since it gives no value."}}, "run_times": {"this_property": ["The learned potential PET-OMat, first guess at the structure, which DFT may not use (12 atoms): 9 s on 4 vCPUs (Intel Xeon).", "The learned potential PET-OMat, screening and relaxations of candidate slabs, 5 runs (at most 96 atoms): from 1.8 min (1 face) to 6.5 min (14 faces) on 16 vCPUs, summing to 16 min.", "r²SCAN+U single point, 35 runs (spin-polarised): from 19 s (12 atoms, 240 k-points) to 36 min (144 atoms, 12 k-points, cell with vacuum) on 16 vCPUs (AMD EPYC), summing to 2.8 h.", "r²SCAN+U single point, 6 runs (spin-polarised, cell with vacuum): from 5.3 min (60 atoms, 120 k-points) to 67 min (120 atoms, 60 k-points) on 32 vCPUs, summing to 2.5 h.", "r²SCAN+U relaxation in a fixed cell, 14 runs (spin-polarised): from 40 s (12 atoms, 240 k-points, 7 steps) to 19 min (60 atoms, 40 k-points, cell with vacuum, 17 steps) on 16 vCPUs (AMD EPYC), summing to 95 min.", "r²SCAN+U single point with band energies, 3 runs (spin-polarised): from 16 s (12 atoms, 160 k-points, bands at 1 k-point) to 9.2 min (60 atoms, 96 k-points, bands at 29 k-points, cell with vacuum) on 16 vCPUs (AMD EPYC), summing to 18 min.", "r²SCAN+U single point with band energies (12 atoms, 54 k-points, bands at 1 k-point, spin-polarised): 12 s on 4 vCPUs (AMD EPYC).", "HSE06 single point with band energies (12 atoms, 54 k-points, bands at 6 k-points, spin-polarised): 59 s on 16 vCPUs (AMD EPYC).", "HSE06 single point, 2 runs (spin-polarised, cell with vacuum): 78 min (48 atoms, 9 k-points) and 85 min (36 atoms, 15 k-points) on 16 vCPUs (AMD EPYC).", "Together these used 204 vCPU-hours.", "These runs were for 9 cuts of its faces together."]}}